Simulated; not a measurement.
{"formula": "SrCa2Rh6P6", "space_group": "Immm", "property": "electric field gradients and quadrupole couplings", "method": {"name": "r²SCAN", "program": "dft", "known_error": "In our tests on 74 crystals, 83 quadrupole couplings of various elements lay typically 10% from the measured ones, and within 25% four times in five, though small ones can be far off."}, "notes": ["The gradients are for atoms at rest. Vzz is the tensor's principal value of largest size. A coupling is the size of eQVzz/h, for the isotope's tabulated quadrupole moment Q (Stone, IAEA, INDC(NDS)-0833, 2021). A site's number counts its element's sites in the structure's order."], "caution": "Some of these results are doubtful; see the notes after them.", "structure": {"cell": {"a": 3.952, "b": 10.735, "c": 11.944}, "sites": [["Sr", "2a", 0, 0, 0], ["Ca", "4i", 0, 0, 0.3185], ["Rh", "4h", 0, 0.2217, 0.5], ["Rh", "8l", 0, 0.2606, 0.1673], ["P", "4g", 0, 0.3968, 0], ["P", "8l", 0, 0.355, 0.3414]], "relaxed_in": "r²SCAN", "starting_structure": "a calculated one, made by putting other elements into a structure from the Materials Project or the Crystallography Open Database and relaxing it with the learned potential PET-OMat"}, "values": {"sites": {"Sr": {"Vzz_1e21_V_per_m2": 1.66, "asymmetry": 0.57, "isotope": "87Sr", "quadrupole_coupling_size_MHz": 12.2, "highest_NQR_line_MHz": 1.98}, "Ca": {"Vzz_1e21_V_per_m2": -0.72, "asymmetry": 0.71, "Vzz_axis": "along b", "isotope": "43Ca", "quadrupole_coupling_size_MHz": 0.712, "highest_NQR_line_MHz": 0.144}, "Rh1": {"Vzz_1e21_V_per_m2": 0.67, "asymmetry": 0.7}, "Rh2": {"Vzz_1e21_V_per_m2": -1.23, "asymmetry": 0.92}, "P1": {"Vzz_1e21_V_per_m2": 3.67, "asymmetry": 0.47}, "P2": {"Vzz_1e21_V_per_m2": -1.87, "asymmetry": 0.82}}}, "ground_state": {"method": "r²SCAN", "program": "dft", "energy_above_hull_meV_per_atom": 72, "magnetic_order": "none"}, "notes_on_the_results": {"notes": ["At Sr, Rh1, Rh2, P1 and P2, a coarser mesh of k-points may change the gradient by up to a quarter, or by 0.04 × 10²¹ V/m² where it is small.", "Where the asymmetry is near 1, Vzz's sign and axis say little."]}, "run_times": {"this_property": ["r²SCAN single point with electric field gradients, 2 runs (15 atoms): 10 s (375 k-points) and 20 s (768 k-points) on 16 vCPUs (AMD EPYC)."]}}